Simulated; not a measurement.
{"formula": "Hg2SO4", "space_group": "P2/c", "property": "relaxed structure and ground state", "method": {"name": "vdW-DF3-opt2", "program": "VASP 6.6.1", "in_general": "The crystal is relaxed with density functional theory in VASP, a plane-wave PAW code, using vdW-DF3-opt2, a nonlocal van der Waals functional, with spin. DFT starts from a learned potential's guess (PET-MAD or PET-OMat) where that lies near the starting structure, and from the starting structure too where the guess goes far. A few collinear magnetic orders are tried wherever a moment survives, and the relaxation keeps the starting symmetry unless such an order lowers it. All this is at 0 K, for perfectly ordered crystals, without zero-point energy, spin–orbit coupling or a Hubbard U. VASP gives the energies, forces and stresses, and our own optimiser moves the atoms and the cell, with the stress corrected for the finite cutoff."}, "values": {"volume_Å3_per_atom": 16.97, "density_g_per_cm3": 6.95, "formation_energy_eV_per_atom": -1.007, "band_gap_eV": 1.98, "least_direct_gap_eV": 2.66, "magnetic_order": "none"}, "structure": {"cell": {"a": 6.313, "b": 4.445, "c": 8.471, "beta": 92.37}, "sites": [["Hg", "4g", 0.3095, 0.0675, 0.0292], ["S", "2e", 0, 0.4404, 0.25], ["O", "4g", 0.0029, 0.2359, 0.105], ["O", "4g", 0.198, 0.3842, 0.7605]], "relaxed_in": "vdW-DF3-opt2", "starting_structure": "a measured one from the Crystallography Open Database", "before_relaxation": {"space_group": "P2/c", "cell": {"a": 6.277, "b": 4.429, "c": 8.36, "beta": 91.7}, "sites": [["Hg", "4g", 0.3068, 0.0529, 0.0203], ["S", "2e", 0, 0.4326, 0.25], ["O", "4g", 0.0038, 0.228, 0.1058], ["O", "4g", 0.1943, 0.3901, 0.7586]]}}, "measured": ["Measured at 295 K: a = 6.277 Å, b = 4.429 Å, c = 8.360 Å and β = 91.70° (Weil, Acta Crystallographica E, 2014; COD 2239823). The relaxed volume is 2.2% larger. In the measured cell, the relaxed fractional coordinates put every atom within 0.10 Å of its measured place."], "notes_on_the_results": {"notes": ["Relaxed Hg₂SO₄: space group P2/c, 14 atoms in the primitive cell, 16.97 Å³ per atom, 6.95 g/cm³", "Neighbours: Hg has 3 O (1 at 2.20, 1 at 2.61 and 1 at 2.74 Å) and 1 Hg at 2.55 Å [HgO₃, with angles of 69, 75 and 82°; 1 more O at 2.91 Å]. S has 4 O (2 at 1.47 and 2 at 1.53 Å). O1 has 1 S at 1.53 Å and 2 Hg at 2.20 and 2.61 Å. O2 has 1 S at 1.47 Å and 1 Hg at 2.74 Å (S–O–Hg 121°).", "The strongest bonds, judged by their lengths, form chains, and the shortest contact between those is Hg–O at 2.61 Å.", "Formation energy: −1.007 eV per atom, from bcc Hg (space group Im-3m; vdW-DF3-opt2 puts this form 17 meV per atom lower than α-Hg), orthorhombic S₈ (space group Fddd) and O₂ molecules.", "Magnetism: no moments survive from a start with parallel spins.", "Band gap (vdW-DF3-opt2): 1.98 eV, indirect, from the zone-boundary point k = (0.5, 0.5, 0) to the zone-boundary point k = (0.5, 0, 0). The least direct gap is 2.66 eV, at a point near k = (0.5, 0.06, 0). Here k is in the reciprocal axes of the conventional cell."]}, "run_times": {"this_calculation": ["VASP, vdW-DF3-opt2 single point (14 atoms, 24 k-points, spin-polarised, light settings): 55 s on 16 vCPUs (AMD EPYC).", "The learned potential PET-OMat, finite-difference Hessian to precondition DFT's relaxation, 2 runs (14 atoms): 10 to 11 s each on 4 vCPUs (AMD EPYC).", "VASP, vdW-DF3-opt2 relaxation, 2 runs (14 atoms): 3.4 min (24 k-points, 5 steps) and 6.3 min (90 k-points, 3 steps) on 16 vCPUs.", "VASP, vdW-DF3-opt2 single point with band energies (14 atoms, 48 k-points, bands at 122 k-points): 4.5 min on 16 vCPUs (Intel Xeon).", "Together these used 4.0 vCPU-hours."]}}